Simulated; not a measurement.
{"formula": "CeOs4B4", "space_group": "P4_2/n", "property": "band gap and magnetic moments under pressure", "method": {"name": "r²SCAN, from cells of slightly less and more volume with the shape and atoms relaxed, at 0 K", "program": "dft", "known_error": "In our tests of r²SCAN on nine mostly stiff crystals without moments, the gap's dE/d ln V was on average 1.0 eV from the measured one and its dE/dP 7 meV per GPa, though a soft crystal's error per GPa can be many times that, and those tests say nothing of a magnet's slopes."}, "notes": ["The remaining notes are on the crystal's structure and ground state.", "r²SCAN leaves the 4f electron of trivalent Ce at the Fermi level, which can make an insulator a metal. A partly filled 4f shell has several states in r²SCAN, and a calculation can end in one that is up to 0.1 eV per atom above the lowest.", "In our tests on intermetallic compounds and pnictides of trivalent Ce, HSE06 closed so narrow a gap in about half, and widened it in most others. So the gap in r²SCAN can be too wide as well as too narrow, and the crystal may be a metal.", "r²SCAN can choose the wrong magnetic order, or give one to a crystal that really has none."], "caution": "Some of these results are doubtful; see the notes after them.", "values": {"gap_slope_with_pressure_meV_per_GPa": null, "gap_slope_with_log_volume_eV": null, "least_direct_gap_slope_with_log_volume_eV": null, "log_moment_slope_with_log_volume": 7.9, "hydrostatic_bulk_modulus_GPa": 268}, "structure": {"origin_choice": 2, "cell": {"a": 7.551, "c": 3.998}, "sites": [["Ce", "2a", 0.25, 0.25, 0.25], ["Os", "8g", 0.1056, 0.6418, 0.1397], ["B", "8g", 0.0313, 0.9131, 0.1392]], "relaxed_in": "r²SCAN", "starting_structure": "a calculated one from the Materials Project"}, "ground_state": {"method": "r²SCAN", "program": "dft", "energy_above_hull_meV_per_atom": 0, "band_gap_eV": 0.06, "band_gap_with_spin_orbit_eV": 0.0, "magnetic_order": "antiferromagnetic"}, "notes_on_the_results": {"notes": ["With 1% less and more volume (steps of 0.01 in ln V), and the shape and atoms relaxed, in the same magnetic order, the pressure changes by +2.74 and −2.62 GPa, which is a bulk modulus of 268 GPa. Each 1% of volume changes a by 0.38% and c by 0.23%.", "The r²SCAN gap falls under 0.05 eV, which counts as none, when squeezed, so no slope is given. From the squeezed cell to the stretched one, the conduction bands begin 0.045, 0.074 and 0.082 eV above the top of the valence bands.", "The integral of the spin density's size, which is 0.07 μB per atom, changes by −8.29% when squeezed and by +7.51% when stretched, so d ln m/d ln V is 7.90.", "Spin–orbit coupling closes the gap in r²SCAN, so these values, which leave it out, may be far off.", "The remaining notes are on the crystal's structure and ground state.", "DFT often gives a metal weak moments that the real one lacks, so this one's may not be real."]}, "run_times": {"this_property": ["r²SCAN relaxation in a fixed cell, 5 runs (36 atoms, 256 k-points, spin-polarised): from 2.7 min (1 step) to 8.0 min (6 steps) on 16 vCPUs (AMD EPYC), summing to 28 min.", "r²SCAN single point with band energies, 3 runs (36 atoms, 256 k-points, spin-polarised): from 3.6 min to 4.6 min (both of those: bands at 91 k-points) on 16 vCPUs (AMD EPYC), summing to 12 min.", "Together these used 11 vCPU-hours."]}}